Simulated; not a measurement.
{"formula": "Ba3LuYS6", "space_group": "R-3c", "property": "electric field gradients and quadrupole couplings", "method": {"name": "r²SCAN+rVV10", "program": "dft", "known_error": "In our tests on 74 crystals, 83 quadrupole couplings of various elements lay typically 10% from the measured ones, and within 25% four times in five, though small ones can be far off."}, "notes": ["The gradients are for atoms at rest. Vzz is the tensor's principal value of largest size. A coupling is the size of eQVzz/h, for the isotope's tabulated quadrupole moment Q (Stone, IAEA, INDC(NDS)-0833, 2021).", "Spin–orbit coupling is left out, which can move the gradients at and beside Lu. In our tests it moved some heavy elements' by next to nothing, and Bi's in Bi₂Se₃ by over half.", "The remaining notes are on the crystal's structure and ground state.", "The gap in r²SCAN+rVV10 is typically 20 to 30% too narrow, by our tests."], "caution": "Some of these results are doubtful; see the notes after them.", "values": {"sites": {"Ba": {"Vzz_1e21_V_per_m2": 5.12, "asymmetry": 0.49, "isotope": "137Ba", "quadrupole_coupling_size_MHz": 29.2, "highest_NQR_line_MHz": 15.2}, "Lu": {"Vzz_1e21_V_per_m2": -5.95, "asymmetry": 0.0, "isotope": "175Lu", "quadrupole_coupling_size_MHz": 502, "highest_NQR_line_MHz": 108}, "Y": {"Vzz_1e21_V_per_m2": -8.38, "asymmetry": 0.0}, "S": {"Vzz_1e21_V_per_m2": -1.39, "asymmetry": 0.89, "Vzz_axis": "towards a neighbouring Lu", "isotope": "33S", "quadrupole_coupling_size_MHz": 2.34, "highest_NQR_line_MHz": 1.32}}}, "structure": {"cell": {"a": 12.149, "c": 13.929}, "sites": [["Ba", "18e", 0.3776, 0, 0.25], ["Lu", "6b", 0, 0, 0], ["Y", "6a", 0, 0, 0.25], ["S", "36f", 0.0245, 0.1821, 0.3822]], "relaxed_in": "r²SCAN+rVV10", "starting_structure": "a guess, made by putting other elements into another crystal's structure, and relaxing or resizing it with learned potentials"}, "ground_state": {"method": "r²SCAN+rVV10", "program": "dft", "energy_above_hull_meV_per_atom": 0, "magnetic_order": "none"}, "notes_on_the_results": {"notes": ["By Löwdin's projections, S's p orbital along the axis of Vzz holds 1.60 electrons, and the two across it 1.60 each on average. These counts move charge from anions to cations, so they compare only between sites with like neighbours, and to about 0.03 electron. In our tests an imbalance of under 0.2 electron followed the gradient poorly.", "Where the asymmetry is near 1, Vzz's sign and axis say little."]}, "run_times": {"this_property": ["r²SCAN+rVV10 single point with electric field gradients (22 atoms, 80 k-points): 19 s on 16 vCPUs (Intel Xeon).", "r²SCAN+rVV10 single point (22 atoms, 80 k-points): 19 s on 16 vCPUs (Intel Xeon).", "Together these used 10 vCPU-minutes."]}}